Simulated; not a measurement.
{"step": "MoO(N(CH3)2)* → MoO* + N(CH3)2*", "face": "Mo(110)", "about": "Part of a network of reactions for the thermal atomic layer deposition of Mo on itself. The slab was cut from the crystal at rev-vdW-DF2's lattice (a = 3.149 Å), and is 6.7 Å thick, with its lowest 50% of atoms held. In rev-vdW-DF2's tests of this slab with Cl, CO and an adatom, a finer k-mesh than the energies' moved an energy of adsorption by up to 0.03 eV (1.5%), a wider cell (where the site was the same) by 0.02 eV (0.8%), and more held layers by 0.02 eV (0.9%), where the percentages are of those energies' mean size. ", "method": "Plane-wave PAW DFT in our DFT code. rev-vdW-DF2 made the structures and vibrations, from starts that learned potentials proposed, and r²SCAN+rVV10, optB88-vdW and RPBE are single points on those structures. optB88-vdW is close kin to rev-vdW-DF2, so their agreement shows little, and RPBE has no dispersion, so it binds large fragments too weakly. A star marks what is adsorbed. Each fragment is alone in its cell on a clean face, where a film that grows is crowded and rough. Energies are electronic, with no zero-point energy unless they say so. The slab is Mo64, with its lowest 32 atoms held, in a cell of 1.12 nm² by 25 Å, with a dipole correction. Its k-mesh is 2×2 shifted for structures and 3×3 for energies, which are extrapolated from a Gaussian smearing of 0.2 eV. Each energy had a search for lower electronic states. rev-vdW-DF2's also tested for a magnet, and the other methods have spin only where it found one. Wavenumbers are with the slab held still, so by the reduced mass the stretch of a bond to one of its atoms is too low, by up to about half where that atom is much the lighter. Reactants and products are each at their lowest found, and apart, from runs that aren't among those timed here. Atoms count as bonded within 1.22 times the sum of their covalent radii plus 0.1 Å, and hollows of different stacking aren't told apart.", "search": "The learned potential PET-MAD began 18 scans and 40 guesses with the bonds half made, and refined the lowest, which it also tried at 24 other places. Another learned potential climbed from 32 copies of the lowest tops. DFT tried 3 of the lowest paths, and a lower one may exist. Moves between sites and conformers are taken to be faster than the step. One calculator jumped between all these structures, which is the likely cause of any warning on its trajectory's energy.", "known_errors": ["Against 15 barriers of small molecules on Ru, Rh, Ir and NiAl, derived from measurements (three are those of functionals that match molecular beams, one of them RPBE), the mean absolute error was 0.41 eV (46% of the mean size) in rev-vdW-DF2, 0.50 (55%) in r²SCAN+rVV10, 0.35 (39%) in optB88-vdW and 0.16 (18%) in RPBE. On average rev-vdW-DF2 put the 7 from the gas 0.56 eV (77%) too low, the 5 splittings on the surface 0.29 eV (31%) too low and the 3 recombinations 0.28 eV (22%) too high. In rev-vdW-DF2, 29 differences between them of over 0.2 eV (0.87 on average) were 58% off, and 86% had the right sign. So rev-vdW-DF2 missed our pass mark (0.2 eV and 25%, with differences under 50% off and 85% right in sign). RPBE met it. Trends between faces are barely tested. No measured case had a halogen, a precursor or a large ligand, or was on Mo or a silicide.", "In all 26 whole reactions that were checked against tabulated enthalpies (of metal halides, carbonyls and RuO₄), all four methods put the way from the gaseous precursor to the film too far uphill, by a mean 1.6 to 1.9 eV a molecule (47% to 57% of the mean size). Their spread doesn't show this error, and how it's shared among the steps is unknown.", "A random 162 steps were searched again on PET-MAD alone, about three times as hard and from another seed. In rev-vdW-DF2 its top was over 0.1 eV lower (about 14% of a typical barrier) in 24, and that much higher in 11. Only 10 of the lower ones were converged saddles that lead to the products, and those were at most 0.5 eV lower.", "As a test of the program alone, VASP made r²SCAN+rVV10 single points on the same structures for 1099 steps of smaller fragments without spin. Its barriers differed from our DFT code's by a mean 0.004 eV (0.6% of their mean size), and by at most 0.03."], "outcome": "On the lowest proposed path DFT found no saddle, and its start relaxed straight to the products. The top is no stationary point: DFT relaxed it with its reacting coordinates held where PET-MAD's path was highest, and with springs on any other bond within the adsorbate that was about to part.", "top_above_the_reactants_eV": {"r²SCAN+rVV10": 0.51, "optB88-vdW": 0.54, "RPBE": 0.67}, "reaction_energy_eV": {"rev-vdW-DF2": 0.39, "r²SCAN+rVV10": 0.37, "optB88-vdW": 0.39, "RPBE": 0.44, "range": "0.07 eV, 18% of their mean size (0.02 eV without RPBE)", "signs": "agree"}, "rates": {"about": "By transition-state theory, at kT/h over the highest in free energy of the top and the two sides, with no tunnelling, diffusion or count of equivalent paths. Where two fragments meet, a constant is per site, and is to be multiplied by both coverages. The adsorbate's atoms vibrate harmonically on a rigid slab, with imaginary modes and those under 50 cm⁻¹ raised to that, which understates the entropy of what is loosely bound.", "°C": [200, 300, 400], "forward": {"rev-vdW-DF2_zero_point_change_to_the_top_eV": -0.06, "rev-vdW-DF2_prefactor_over_the_top_at_300_°C_per_s": "2.3e+12", "log10_rate_constant_per_s": {"rev-vdW-DF2": [7.4, 8.3, 8.9], "r²SCAN+rVV10": [7.5, 8.4, 9.0], "optB88-vdW": [7.2, 8.1, 8.7], "RPBE": [5.8, 7.0, 7.8], "range": [1.7, 1.4, 1.2], "range_without_RPBE": [0.3, 0.3, 0.3]}}, "backward": {"rev-vdW-DF2_zero_point_change_to_the_top_eV": -0.02, "rev-vdW-DF2_prefactor_over_the_top_at_300_°C_per_s": "1.4e+12", "log10_rate_constant_per_s": {"rev-vdW-DF2": [10.9, 11.1, 11.3], "r²SCAN+rVV10": [10.9, 11.1, 11.2], "optB88-vdW": [10.8, 11.0, 11.2], "RPBE": [10.0, 10.3, 10.6], "range": [0.9, 0.8, 0.7], "range_without_RPBE": [0.1, 0.1, 0.1]}}}, "in_rev-vdW-DF2": {"apart": {"MoO(N(CH3)2)*": "Mo to 4 Mo; N to 1 Mo; O to 3 Mo", "MoO*": "Mo to 4 Mo; O to 3 Mo", "N(CH3)2*": "N to 2 Mo"}, "along_the_path": {"top": {"eV_against_the_top_on_the_structures_mesh": 0.0, "parting_Mo1–C2_Å": 3.12, "bonded": "Mo to 4 Mo; N to 2 Mo; O to 3 Mo"}, "after": {"eV_against_the_top_on_the_structures_mesh": 0.0, "parting_Mo1–C2_Å": 3.05, "bonded": "Mo to 4 Mo; N to 2 Mo; O to 3 Mo"}}, "at_the_top": {"bonds_to_the_slab_Å": {"Mo1–Mo(s)": [2.41, 2.48, 2.83, 2.93], "N6–Mo(s)": [2.21, 2.22], "O11–Mo(s)": [2.1, 2.11, 2.29]}, "own_bonds_Å": {"C2–H4": 1.14, "C2–N6": 1.46, "N6–C7": 1.47, "Mo1–O11": 2.08}, "bader_charge_e": -1.4, "bader_charges_e": {"Mo1": 0.29, "C2": 0.33, "N6": -1.09, "C7": 0.3, "O11": -1.12}, "work_function_eV": {"clean": 4.84, "with_it": 3.94}, "d_band_centre_of_the_bonded_atoms_when_clean_eV": -0.21, "largest_move_of_a_slab_atom_Å": 0.16, "wavenumbers_cm-1": "82 94 119 127 145 214 235 271 278 296 313 368 396 450 505 890 986 1022 1080 1086 1153 1287 1355 1376 1403 1422 1434 2465 2791 2866 2889 2914 2931", "structure_Å": "Mo1 0.00 0.00 1.87; C2 -1.16 2.75 2.76; H3 -1.42 3.31 3.68; H4 -0.74 1.76 3.14; H5 -0.32 3.28 2.27; N6 -2.31 2.55 1.89; C7 -3.42 2.12 2.76; H8 -3.15 1.20 3.31; H9 -3.69 2.92 3.48; H10 -4.35 1.91 2.19; O11 0.37 -2.00 1.42; Mo(s) 1.90 -1.38 0.11; Mo(s) 0.92 1.25 0.03; Mo(s) -1.02 -1.27 0.01; Mo(s) -1.82 1.29 0.14; Mo(s) -2.76 3.86 0.15; Mo(s) 0.07 -3.84 0.10"}}, "notes": ["Another path has a saddle in rev-vdW-DF2, at +0.41 eV from this top."], "run_times": ["a search for a fragment's poses with the learned potential PET-MAD (75 atoms): 366 s on 16 vCPUs (AMD EPYC).", "a search for a step's saddles with the learned potential PET-MAD (75 atoms): 1,177 s on 16 vCPUs (AMD EPYC).", "rev-vdW-DF2 search for a saddle and its ends in our DFT code, with the learned potential PET-MAD choosing the steps, 2 runs (75 atoms): 483 to 665 s each on 16 vCPUs (AMD EPYC).", "rev-vdW-DF2 relaxation of a slab in our DFT code (64 atoms): 29 s on 16 vCPUs (AMD EPYC).", "rev-vdW-DF2 single point on a slab in our DFT code, with a search for lower electronic states, 3 runs (64 to 75 atoms): 20 to 353 s each on 16 vCPUs (AMD EPYC).", "r²SCAN+rVV10 single point on a slab in our DFT code, with a search for lower electronic states, 2 runs (64 to 75 atoms): 138 to 166 s each on 16 vCPUs (AMD EPYC).", "optB88-vdW single point on a slab in our DFT code, with a search for lower electronic states, 2 runs (64 to 75 atoms): 41 to 55 s each on 16 vCPUs (AMD EPYC).", "RPBE single point on a slab in our DFT code, with a search for lower electronic states, 2 runs (64 to 75 atoms): 45 to 53 s each on 16 vCPUs (AMD EPYC).", "searches for saddles and their ends with a learned potential, and not DFT (75 atoms): 22 s on one shared H100.", "rev-vdW-DF2 force constants of an adsorbate by finite differences in our DFT code, 2 runs (75 atoms): 436 to 535 s each on 16 vCPUs (AMD EPYC)."]}